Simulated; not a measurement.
{"formula": "CdPt(PO4)2", "space_group": "C2/m", "property": "relaxed structure and formation energy", "method": {"name": "r²SCAN", "program": "dft", "known_error": "On oxides and halides in our tests, it missed measured formation enthalpies by 0.07 eV per atom and volumes by 1% on average. Its competing phases and elements may have used any of our builds. Put on one zero, their energies agreed within 0.13 meV per atom in nine of ten, but about one magnetic run in fifty ended in another state."}, "notes": ["A learned potential took the relaxation's first steps, and DFT finished it. No distortion of lower symmetry was looked for, except any that an order of spins or orbitals brings, so the crystal may be unstable against one.", "The values with spin–orbit coupling rest on a further run, with no atom moved. All the others leave it out.", "The hull is built from a list of measured and predicted phases of these elements, in the same method. Most of those were relaxed by a learned potential and then loosely by DFT, which in a few left the potential's cell as it was.", "In our tests the cohesive energies of 22 transition metals missed by 0.4 eV per atom on average, and a compound carries its elements' errors in proportion.", "A label such as O1 counts that element's sites, in the structure's order.", "Through its 6 O, Cd shares edges with 2 Pt, and corners with 6 P. Through its 6 O, Pt shares edges with 2 Cd, and corners with 6 P. Through its 4 O, P shares corners with 3 Cd and 3 Pt.", "The formation energy is relative to hcp Cd, fcc Pt, black P (measured enthalpies usually start from red P or else from white P, which lies higher) and O₂ molecules.", "Our list of phases has no other structure of this formula, so none was compared.", "The gap of an oxide of Zn, Cd, In or tetravalent Sn in r²SCAN is often half the real one."], "values": {"formation_energy_eV_per_atom": -1.78, "energy_above_hull_meV_per_atom": 11, "cohesive_energy_eV_per_atom": 4.8, "band_gap_eV": 1.94, "gap_is_direct": false, "least_direct_gap_eV": 2.28, "density_g_per_cm3": 5.79, "volume_Å3_per_atom": 11.89, "magnetic_order": "none", "formation_energy_with_spin_orbit_eV_per_atom": -1.789, "band_gap_with_spin_orbit_eV": 2.01, "least_direct_gap_with_spin_orbit_eV": 2.29, "dimensions_of_bonding": 3, "is_polar": false, "nearest_neighbours_Å": {"P–O": 1.5, "Pt–O": 1.98, "Cd–O": 2.2}, "neighbours": {"Cd": "6 O (2 at 2.20 and 4 at 2.39 Å)", "Pt": "6 O (2 at 1.98 and 4 at 2.01 Å) [PtO₆ octahedron, angles 83 to 97°]", "P": "4 O (1 at 1.50, 1 at 1.53 and 2 at 1.58 Å)", "O1": "1 P at 1.53 Å and 1 Pt at 1.98 Å (P–O–Pt 131°)", "O2": "1 P at 1.50 Å and 1 Cd at 2.20 Å (P–O–Cd 132°)", "O3": "1 P at 1.58 Å, 1 Pt at 2.01 Å (P–O–Pt 128°) and 1 Cd at 2.39 Å"}, "shortest_distances_of_other_pairs_Å": {"Cd–Pt": 3.46}, "lowest_mixture_of_other_formulas": [{"formula": "Cd2P2O7", "space_group": "P-1", "share_of_atoms": 0.458, "formation_energy_eV_per_atom": -2.128, "structure_is_from": "the Materials Project"}, {"formula": "PtP2O7", "space_group": "P2_1/c", "share_of_atoms": 0.417, "formation_energy_eV_per_atom": -1.771, "structure_is_from": "the Materials Project"}, {"formula": "PtO2", "space_group": "Pnnm", "share_of_atoms": 0.125, "formation_energy_eV_per_atom": -0.625, "structure_is_from": "the Materials Project"}], "energy_above_that_mixture_meV_per_atom": 11}, "structure": {"cell": {"a": 7.884, "b": 5.222, "c": 6.93, "beta": 90.15}, "sites": [["Cd", "2a", 0, 0, 0], ["Pt", "2c", 0, 0, 0.5], ["P", "4i", 0.3549, 0, 0.2778], ["O", "4i", 0.2491, 0, 0.462], ["O", "4i", 0.2698, 0, 0.0848], ["O", "8j", 0.0266, 0.2561, 0.7153]], "relaxed_in": "r²SCAN", "before_relaxation": {"source": "a calculated one, made by putting other elements into a structure from the Materials Project or the Crystallography Open Database and relaxing it with the learned potential PET-OMat", "space_group": "C2/m", "cell": {"a": 8.076, "b": 5.268, "c": 7.058, "beta": 91.23}, "sites": [["Cd", "2a", 0, 0, 0], ["Pt", "2c", 0, 0, 0.5], ["P", "4i", 0.3486, 0, 0.2808], ["O", "4i", 0.2452, 0, 0.4617], ["O", "4i", 0.2631, 0, 0.0886], ["O", "8j", 0.0336, 0.2569, 0.7128]]}}, "notes_on_the_results": {"notes": ["No moments survive from a start with parallel spins.", "The band gap is indirect, from the zone-boundary point k = (1, 0, 0) to the zone-boundary point k = (0.5, 0.5, −0.5). The least direct gap lies at the zone-boundary point k = (0.5, 0.5, −0.5). Here k is in the reciprocal axes of the conventional cell."]}, "run_times": {"relaxation_and_ground_state": ["The learned potential PET-MAD, first guess at the structure, which DFT may not use (12 atoms): 12 s on 4 vCPUs (AMD EPYC).", "r²SCAN single point, 3 runs (12 atoms): from 8 s (48 k-points) to 29 s (288 k-points) on 4 vCPUs (Intel Xeon), summing to 56 s.", "r²SCAN relaxation (12 atoms, 60 k-points, 8 steps): 25 s on 4 vCPUs (Intel Xeon).", "r²SCAN single point with band energies (12 atoms, 60 k-points, bands at 126 k-points): 8 s on 16 vCPUs (Intel Xeon).", "r²SCAN single point with band energies (12 atoms, 60 k-points, bands at 38 k-points): 16 s on 4 vCPUs (Intel Xeon).", "r²SCAN+SOC single point with band energies (12 atoms, 48 k-points, bands at 12 k-points): 10 s on 16 vCPUs (Intel Xeon).", "Together these used 12 vCPU-minutes."]}}